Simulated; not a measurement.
{"formula": "EuSnF7", "space_group": "P2_1", "property": "lattice thermal conductivity", "of": {"temperature_K": 300}, "method": {"name": "the phonons' Boltzmann equation with three-phonon, four-phonon and isotope scattering but none by spins, and wave-like tunnelling between branches, on forces from r²SCAN", "program": "The DFT code, phono3py 4.13 and FourPhonon 1.3, with our own scripts for the force constants", "known_error": "In our test of r²SCAN near 300 K on 7 crystals with such strongly damped phonons, it was typically a factor of 1.4 from the measured value, and mostly too low. None of those was a metal or a magnet, or held hydrogen."}, "notes": ["The conductivity is a mean over directions, for the perfect lattice as it is at 0 K, whether or not that survives to this temperature.", "The force constants were fitted to the forces in 142 randomly displaced supercells, with Born charges found by perturbation theory with PBEsol+U, on the crystal as relaxed in that, with a U of 8.8 eV on Eu.", "The forces are those of the ferromagnetic state that was calculated, at 0 K. Heat that the spins carry is left out, and so is their scattering of phonons. That scattering would lower the lattice's part, above all where the spins are disordered. In our test at 300 K, MnF₂, MnO and MnTe, and NiO and Fe₂O₃ with a U, came out at 0.7 to 1.4 times their measured conductivities, but Cr₂O₃ at 3.4 times.", "The strongest bonds set the cubic forces' share, which says little of a loosely held atom.", "The carriers' medians are weighted by the heat that each mode carries, and that of the free path needn't be the product of the other two. These medians follow whichever modes still carry the heat, so more scattering can raise them.", "Branches are counted from the lowest at each wavevector.", "The phonons' mesh has 405 wavevectors, and a listed mode's share of the heat is that of all its equivalent wavevectors together. The modes nearest Γ also stand for the longer waves that the mesh misses, so their shares, and those of the lowest frequencies, depend on the mesh. The four-phonon rates are sampled at random, so the lifetime and share of a mode that is scattered mostly that way can be far off.", "Tunnelling between branches is in the conductivity, and is left out of the shares of the heat and of the medians.", "An element's sites are numbered in the order in which the structure lists them.", "The heat capacity and the diffusivity too are the vibrations' alone.", "Wavevectors q are in the reciprocal axes of the conventional cell.", "The values leave out spin–orbit coupling.", "The remaining notes are on the crystal's structure and ground state.", "A real form can lie above another if it is made at high pressure or temperature. DFT can also misrank two forms, as r²SCAN puts rutile above anatase, and hcp Co above bcc.", "r²SCAN puts Eu's filled 4f levels too high, which narrows the gap of a compound of divalent Eu or closes it, and its volume can be 5% too small. It also binds trivalent Eu too weakly, by about 0.6 eV for each Eu atom beyond its usual error, in our test against measurement.", "Beside the open 4f shell of trivalent Ce, Eu or Yb, the gap in r²SCAN usually opens at the 4f levels, and was 4 to 8 times too narrow in our tests on five oxides.", "With spin–orbit coupling a gap in r²SCAN is usually too narrow, so it needn't be nearer the real one than the gap without.", "r²SCAN can choose the wrong magnetic order, or give one to a crystal that really has none."], "caution": "Some of these results are doubtful; see the notes after them.", "structure": {"cell": {"a": 6.092, "b": 5.708, "c": 8.239, "beta": 102.32}, "sites": [["Eu", "2a", 0.1575, 0, 0.1887], ["Sn", "2a", 0.3109, -0.0099, 0.7253], ["F", "2a", 0.0567, 0.2078, 0.7111], ["F", "2a", 0.0475, 0.3139, 0.0267], ["F", "2a", 0.1114, 0.7131, 0.7074], ["F", "2a", 0.2634, -0.0009, 0.4822], ["F", "2a", 0.3655, -0.0135, 0.9693], ["F", "2a", 0.4641, 0.7436, 0.2609], ["F", "2a", 0.4403, 0.2684, 0.2692]], "relaxed_in": "r²SCAN", "starting_structure": "a measured one from the Crystallography Open Database"}, "values": {"conductivity_W_per_m_K": 0.93, "conductivity_by_axis_W_per_m_K": {"a": 0.88, "b": 1.1, "c": 0.83}, "isotopically_pure_conductivity_W_per_m_K": 0.93, "conductivity_in_100_nm_grains_W_per_m_K": 0.91, "conductivity_by_axis_within_one_100_nm_grain_W_per_m_K": {"a": 0.87, "b": 1.0, "c": 0.82}, "frequency_below_which_heat_is_carried_in_100_nm_grains_cm-1": {"50%": 74, "90%": 409}, "percent_of_heat_by_the_lowest_three_branches_in_100_nm_grains": 40, "lattice_thermal_diffusivity_mm2_per_s": 0.41, "isochoric_heat_capacity_MJ_per_m3_K": 2.27, "heat_carriers": {"median_free_path_nm": 1.2, "median_speed_km_per_s": 1.8, "median_lifetime_ps": 0.74, "percent_of_heat_capacity_that_carries_half_the_heat": 5.3}, "frequency_below_which_heat_is_carried_cm-1": {"50%": 72, "90%": 398}, "percent_of_heat_by_frequency_cm-1": {"0 to 100": 65, "100 to 200": 15, "200 to 300": 9, "300 to 400": 1, "400 to 500": 4, "500 to 600": 5, "over 600": 1}, "percent_of_heat_by_branch": {"1": 19, "2": 14, "3": 8, "4": 7, "5": 6, "6": 4, "7 to 54": 42}, "modes_that_carry_the_most_heat": [{"branch": 1, "at": "q = (0, 1/9, 0)", "equivalent_wavevectors": 2, "frequency_cm-1": 14, "speed_km_per_s": 2.3, "lifetime_ps": 30, "percent_of_heat": 4.4}, {"branch": 2, "at": "q = (1/9, 0, −1/5)", "equivalent_wavevectors": 2, "frequency_cm-1": 28, "speed_km_per_s": 3.3, "lifetime_ps": 4.7, "percent_of_heat": 1.6}, {"branch": 1, "at": "q = (0, 0, 1/5)", "equivalent_wavevectors": 2, "frequency_cm-1": 18, "speed_km_per_s": 2.2, "lifetime_ps": 8.4, "percent_of_heat": 1.6}, {"branch": 2, "at": "q = (0, 0, 1/5)", "equivalent_wavevectors": 2, "frequency_cm-1": 19, "speed_km_per_s": 2.2, "lifetime_ps": 6.8, "percent_of_heat": 1.2}, {"branch": 2, "at": "q = (2/9, 1/9, 0)", "equivalent_wavevectors": 4, "frequency_cm-1": 33, "speed_km_per_s": 3.3, "lifetime_ps": 2.5, "percent_of_heat": 1.1}, {"branch": 2, "at": "q = (0, 1/9, 1/5)", "equivalent_wavevectors": 4, "frequency_cm-1": 32, "speed_km_per_s": 3.4, "lifetime_ps": 1.5, "percent_of_heat": 0.9}, {"branch": 1, "at": "q = (1/9, 1/9, 0)", "equivalent_wavevectors": 4, "frequency_cm-1": 13, "speed_km_per_s": 1.8, "lifetime_ps": 4.4, "percent_of_heat": 0.7}, {"branch": 2, "at": "q = (1/9, 1/9, 0)", "equivalent_wavevectors": 4, "frequency_cm-1": 19, "speed_km_per_s": 2.2, "lifetime_ps": 2.9, "percent_of_heat": 0.7}], "heat_capacity_weighted_anharmonic_linewidth_percent_of_frequency": 7.2, "that_linewidth_without_four_phonon_scattering_percent": 4.4, "cubic_forces_at_classical_thermal_displacements_percent_of_harmonic": 19, "four_phonon_percent_of_heat_carrying_phonons_scattering": 34, "tunnelling_percent_of_conductivity": 51}, "ground_state": {"method": "r²SCAN", "program": "dft", "energy_above_hull_meV_per_atom": 8, "magnetic_order": "ferromagnetic", "kind_of_order_is_decided_in_this_method": false}, "notes_on_the_results": {"notes": ["The conductivity would be 45% higher without four-phonon scattering, and 2% lower in the relaxation-time approximation.", "Our own correction for the longest sound waves, which phono3py's mesh samples poorly, gives 3% of the conductivity.", "The grains' walls are taken to scatter every phonon. The conductivity in grains includes 0.47 W/(m K) of tunnelling, which was calculated again with the walls' scattering added to the modes' widths. The values by axis within one grain include tunnelling.", "Tunnelling isn't calculated again for the mean values without four-phonon scattering and with one isotope of each element, but is held at 0.47 W/(m K).", "By the fitted force constants, the lowest optical mode at Γ is 36 cm⁻¹, with 96% of its kinetic energy on F (24% on F6 and 23% on F7); and the lowest mode of the waves that double the cell, at q = (1/2, 0, 0), is 32 cm⁻¹, with 95% of its kinetic energy on F (21% on F7 and 19% on F3). Under 40 cm⁻¹ the fit can be off by tens of cm⁻¹, and can hide a weak instability. A mode can be low because its atoms are heavy, so these shares needn't show which atom is held most loosely.", "At 300 K its phonons are strongly damped. Heat then also shifts their frequencies, which is left out, and can change the value by a third or more.", "A separate calculation of its harmonic spectrum, by frozen waves, found no imaginary mode at its own wavevectors.", "The remaining notes are on the crystal's structure and ground state.", "The crystal lies 8 meV per atom above another structure of this formula, one from the Materials Project in space group P2_1/c.", "Its Eu has a moment of about 6 μB, which marks it as trivalent, or nearly so. The real trivalent ion has no moment in its ground state, since its orbital moment, which is left out here, cancels its spin. r²SCAN also puts its one empty majority-spin 4f level at or just above the Fermi level, which closes any real gap or makes it far too narrow.", "The magnetic order is undecided, since the lowest states are too close to rank with confidence."]}, "run_times": {"this_property": ["Drawing of randomly displaced supercells: 3 s on 4 vCPUs (AMD EPYC).", "r²SCAN single point, 146 runs (spin-polarised): from 14 s (54 atoms, 2×2×2 k-mesh) to 4.1 min (90 atoms, 2×2×2 k-mesh) on 16 vCPUs, summing to 2.5 h.", "PBEsol+U single point, 4 runs (18 atoms, spin-polarised): from 15 s (18 k-points, light settings) to 75 s (36 k-points) on 4 vCPUs (Intel Xeon), summing to 2.6 min.", "PBEsol+U single point (18 atoms, 150 k-points, spin-polarised): 24 s on 16 vCPUs (AMD EPYC).", "PBEsol+U search for the lowest filling of the orbitals, 2 runs (18 atoms, 12 k-points, spin-polarised, light settings): 1.7 to 2.5 min each on 4 vCPUs (Intel Xeon).", "PBEsol+U relaxation (18 atoms, 36 k-points, spin-polarised, 7 steps): 48 s on 16 vCPUs (Intel Xeon).", "PBEsol+U single point with band energies, 2 runs (18 atoms, 150 k-points, spin-polarised): 28 s (bands at 5 k-points) and 79 s (bands at 99 k-points) on 16 vCPUs (Intel Xeon).", "PBEsol+U DFPT permittivity and Born charges with their ground state (18 atoms, 36 k-points, spin-polarised): 3.0 min on 16 vCPUs (AMD EPYC).", "phono3py and FourPhonon, phonon Boltzmann transport with three-phonon scattering and randomly sampled four-phonon processes, after a fit of force constants to given forces (18 atoms, 405 three-phonon q-points): 10 min on 16 vCPUs (Intel Xeon).", "Together these used 44 vCPU-hours."]}}